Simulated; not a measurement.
{"formula": "Ta0.5V1.5O5", "space_group": "C2/c", "property": "random alloy", "of": {"alloy": "(Ta1-xVx)2O5", "x": 0.75}, "method": {"name": "r²SCAN on a special quasirandom cell of 112 atoms, at 0 K and without the entropy of mixing; the gap is HSE06's without spin–orbit coupling, self-consistent on one k-point, plus what a dense mesh adds in the end members, and with degenerate band edges averaged", "program": "The DFT code, and icet 4.0 for the arrangement", "known_error": "In our tests on 25 oxides of early transition metals to which it gave 2 to 4 eV, HSE06 missed the measured gap, mostly an edge of absorption, by 0.4 eV on average, and was usually too wide; in 15 alloys, mostly of tetrahedral semiconductors, its bowing was 0.2 eV off on average."}, "notes": ["A point with no name holds a band edge of an end member, and in the alloy may lie on a valley's slope.", "The formation energy is relative to bcc V, bcc Ta and O₂ molecules.", "The V₂O₅ on the hull lies 12 meV per atom below a measured form, which is in space group Pmmn (COD 2020756).", "Coordinates of k are in the reciprocal axes of the conventional cell."], "values": {"band_gap_eV": 2.89, "band_gap_with_spin_orbit_eV": 2.88, "gap_type": "indirect", "valence_top_at": "near k = (0.33, 0.02, −0.11)", "conduction_bottom_at": "near k = (0.78, 0.01, −0.27)", "least_direct_gap_eV": 3.11, "gaps_to_the_conduction_edge_at_other_points_eV": {"zone-boundary point k = (1, 0, 0)": 3.06, "near k = (0.17, 0.44, −0.08)": 3.27, "near k = (0, 0.56, 0)": 3.27, "zone-boundary point k = (0.5, 0.5, 0)": 3.27}, "bowing_at_this_x_eV": 1.6, "end_members_gaps_in_this_structure_eV": {"Ta2O5": 4.73, "V2O5": 2.64}, "mixing_energy_meV_per_atom": 13.0, "interaction_parameter_eV_per_shared_site": 0.242, "formation_energy_eV_per_atom": -2.581, "density_g_per_cm3": 5.47, "volume_Å3_per_atom": 10.71, "volume_above_vegards_law_percent": 0.8}, "structure": {"cell": {"a": 12.11, "b": 4.709, "c": 5.414, "beta": 103.77}, "sites": [[{"Ta": 0.25, "V": 0.75}, "8f", 0.1409, 0.2414, 0.2455], ["O", "4e", 0, 0.1121, 0.25], ["O", "8f", 0.1097, 0.44, 0.9807], ["O", "8f", 0.204, 0.0672, 0.6323]], "relaxed_in": "r²SCAN", "starting_structure": "one between the relaxed Ta2O5 and V2O5, both begun in the structure of Ta2O5, which is a calculated one from the Open Quantum Materials Database"}, "ground_state": {"method": "r²SCAN", "program": "dft", "energy_above_hull_meV_per_atom": 75}, "notes_on_the_results": {"notes": ["The bowing is of the gap from near k = (0.33, 0.02, −0.11) to near k = (0.78, 0.01, −0.27), which is 4.84 eV in Ta2O5 and 2.64 in V2O5.", "Among measured and predicted phases the hull is of V2O5 (P4/n) and TaVO5 (Pnma), and lies 62 meV per atom below the end members in this structure, from which the mixing energy is taken.", "The structure is the supercell's average, in Ta2O5's symmetry, and the atoms lie up to 0.16 Å from its sites. A learned potential took the relaxation's first steps, and DFT finished it."]}, "run_times": {"this_property": ["r²SCAN single point, 3 runs (14 atoms): from 3 s (48 k-points) to 30 s (240 k-points) on 4 vCPUs (Intel Xeon), summing to 59 s.", "r²SCAN relaxation (14 atoms, 60 k-points, 6 steps): 5 s on 16 vCPUs (Intel Xeon).", "r²SCAN single point with band energies, 2 runs (14 atoms, 60 k-points): 5 s (bands at 39 k-points) and 8 s (bands at 134 k-points) on 16 vCPUs (Intel Xeon).", "r²SCAN single point with band energies (14 atoms, 60 k-points, bands at 17 k-points): 3 s on one H100 GPU.", "r²SCAN+SOC single point with band energies (14 atoms, 48 k-points, bands at 12 k-points): 3 s on one H100 GPU.", "The learned potential PET-OMat, first guess at the structure, which DFT may not use (14 atoms): 11 s on 4 vCPUs (Intel Xeon).", "r²SCAN single point, 4 runs (14 atoms): from 7 s (64 k-points) to 15 s (280 k-points) on 4 vCPUs (AMD EPYC), summing to 45 s.", "r²SCAN relaxation (14 atoms, 64 k-points, 7 steps): 12 s on 4 vCPUs (AMD EPYC).", "r²SCAN relaxation (112 atoms, 2×2×2 k-mesh, 7 steps): 93 s on 16 vCPUs (AMD EPYC).", "r²SCAN single point with band energies, 2 runs: 8 s (14 atoms, 64 k-points, bands at 149 k-points) and 33 s (112 atoms, 1 k-point, bands at 10 k-points) on 16 vCPUs (AMD EPYC).", "r²SCAN single point with band energies, 4 runs (14 atoms): from 5 s (8 k-points, bands at 7 k-points) to 9 s (64 k-points, bands at 20 k-points) on 4 vCPUs (AMD EPYC), summing to 28 s.", "The learned potential PET-MAD, relaxations of the shaken end members, with the choice of their supercell (112 atoms): 50 s on 4 vCPUs (AMD EPYC).", "HSE06 single point with band energies, 4 runs (14 atoms, bands at 7 k-points): from 10 s (64 k-points) to 19 s (8 k-points) on 16 vCPUs (AMD EPYC), summing to 58 s.", "icet and the learned potential PET-MAD, search for a special quasirandom structure, and its relaxation to start DFT from (112 atoms): 91 s on 4 vCPUs (AMD EPYC).", "r²SCAN+SOC single point with band energies, 2 runs (14 atoms, 8 k-points, bands at 7 k-points): 12 to 13 s each on 4 vCPUs (AMD EPYC).", "HSE06 single point with unfolded bands (112 atoms, 1 k-point, bands at 7 k-points): 44 min on 16 vCPUs (AMD EPYC).", "Together these used 13 vCPU-hours and 5 s of an H100.", "Of these, the runs added for a random alloy's supercell (methods run: r²SCAN, a learned potential, HSE06, r²SCAN+SOC) used 13 vCPU-hours and 3 s of an H100.", "A calculation may also rest on runs that weren't added for it.", "Its runs, timed or not, include those on its pure end members."]}}